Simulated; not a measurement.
{"conductor": "Ir (fcc)", "grain_boundary": "asymmetric 43.2° boundary (5 -8 4)/(-10 -2 1) (Σ35)", "series": ["Asymmetric high-angle grain boundaries in Ir (fcc)", "The asymmetric 43.2° boundary (5 -8 4)/(-10 -2 1) (Σ35) in cubic conductors"], "method_of_the_energies": "Plane-wave PAW DFT in our DFT code, at 0 K, without vibrations or spin–orbit coupling. The periodic cell has 165 atoms, and two boundaries about 16 Å apart, which an inversion makes alike. r²SCAN relaxed its atoms (to 0.015 eV/Å, on a coarser mesh, and without the program's test for saddles) and its third vector. The energies are single points on a mesh of 26 k-points in the whole zone, in a single layer along the normal, with a Gaussian smearing of 0.15 eV extrapolated to none, and with the search for lower electronic states on. Those in PBEsol and RPBE are on r²SCAN's structures, scaled evenly to each method's own bulk volume. The plane waves fade out smoothly around 570 eV in r²SCAN, 450 eV in PBEsol and 450 eV in RPBE. The boundary's energy is the excess over the perfect crystal, on the same k-points in the plane, so that much of their error cancels.", "method_of_the_resistance": "Landauer transmission at zero bias between two semi-infinite perfect crystals, from plane-wave PAW DFT in our DFT code, in r²SCAN, PBEsol, LAK (the meta-GGA of Lebeda, Aschebrock and Kümmel) and PBEsol+SOC (with spin–orbit coupling), all on one structure. The junction's potential comes from a slab of 243 atoms, with about 15 Å or more of each crystal, k-points that span 38 Å or more, a Gaussian smearing of 0.1 eV and no search for lower electronic states. Each crystal's potential comes from a bulk run of its own. The plane waves fade out smoothly around 570 eV in r²SCAN, 330 eV in PBEsol, 570 eV in LAK and 330 eV in PBEsol+SOC. The conductance per area, G, is averaged over the electrons' energies at 300 K, with the atoms at rest, and is summed over 74 inequivalent k-points in r²SCAN, on a fixed mesh of 12×12. With G₁ and G₂ the perfect crystals' ballistic conductances, the specific resistance is 1/G − (1/G₁ + 1/G₂)/2, a formula that takes the arriving electrons' directions to be randomised. 1 fΩ m² is 10⁻¹⁵ Ω m². The junction is one boundary of the periodic cell, cut midway to the next on each side, and not relaxed again. The program's second, refined self-consistent run was left out.", "structure_found_by": "Learned potentials only proposed the structures. 2 independent searches, and one more from their best, made 3,794 trials on the learned NEP89 and PET-MAD-XS, many with annealing, that varied the grains' slide and the boundary's number of atoms. The learned PET-MAD ranked the best. r²SCAN relaxed 5 candidates, and this is the lowest that ended soundly, as the relaxation's mesh ranked them. No larger repeat was tried, and the search kept the boundary to a layer about 10 Å thick.", "tests": "These tests began from our usual meshes, which have a single layer of k-points along the normal. We tested one randomly drawn high-angle boundary in each of nine conductors, in r²SCAN. Grains about 1.7 times as thick changed the energy by at most 3%. Outside MoSi2, they changed the resistance by 4% in Cu and by under 2% in the rest. In six, 18 Å of each crystal in place of 11, and a finer sum over k-points, each changed the resistance by under 1%. MoSi2's changed by 7% with a longer slab and by 2% with a finer sum. Searches twice as long, from other seeds, changed the energy by at most 1.9% for eight boundaries in elemental metals and eight in compounds, but two of their resistances by 5 and 9%. For one boundary each in CoAl, RhAl, IrAl, NiSi and NiSi2, 22 Å of each crystal in place of 15 changed the resistance by at most 0.4%, though a crystal's potential had strayed by up to 0.5 eV. On 15 ordered grain boundaries in 11 conductors, 25 Å of each crystal in the slab changed the resistance by at most 0.5%. As a second code, SIESTA with TBtrans repeated 21 of our smaller general boundaries and faults in PBEsol, on the same structures and by the same formula. Of those, 9 had guests, and all were drawn at random. Our DFT code's whole resistance differed from SIESTA's by a median 0.9%, and by at most 19%.", "lab_check": "This method missed its lab check. As a share of what measured polycrystals show for each boundary crossed, which is itself uncertain by up to twofold, the median resistance of three to five clean general boundaries was about 110% in Al, 30% in Cu and 30% in Ni. Against less certain measurements it was about 110% in Ag, 50% in Au and 90% in Mo. In Zn the search gave too few boundaries to compare. Earlier studies by this method missed too, as real boundaries in bulk metals resisted more than the calculated ones. These energies haven't been compared with measurements.", "geometry": {"chosen": "At random, from the boundaries with unlike planes on the two sides that fit a small periodic cell, are turned by over 15° and lie over 10° from a symmetric one, leaving out those near Σ3 to Σ11. It stands for a general boundary, but isn't a draw from a real film's.", "lower grain": {"plane": "(5 -8 4)", "along_x": "[0 -1 -2]"}, "upper grain": {"plane": "(-10 -2 1)", "along_x": "[0 -1 -2]"}, "disorientation_deg": 43.2, "that_smallest_equivalent_rotation's_axis_from_the_boundary's_normal_deg": 38, "sigma": 35, "largest_strain_of_either_grain_in_the_plane_percent": 0.0, "r²SCAN_lattice_constants_A": [3.845, 3.845, 3.845]}, "doubts": ["Some of these results are doubtful; see the notes after them."], "energy_J_m2": {"r²SCAN": 2.08, "PBEsol": 2.27, "RPBE": 1.9}, "resistance": {"r²SCAN": {"specific_resistance_fOhm_m2": 0.639, "conductance_per_fOhm_m2": 0.8785, "perfect_crystal's_ballistic_conductance_per_fOhm_m2": {"lower grain": 1.97, "upper grain": 2.03}, "percent_of_channels_reflected": {"lower grain": 55.5, "upper grain": 56.8}, "percent_that_must_reflect_for_want_of_a_channel_at_the_same_wavevector_of_this_cell": {"lower grain": 2.0, "upper grain": 5.0}, "change_in_the_resistance_on_every_other_k_point_percent": 0.2}, "PBEsol": {"specific_resistance_fOhm_m2": 0.622, "conductance_per_fOhm_m2": 0.8941, "perfect_crystal's_ballistic_conductance_per_fOhm_m2": {"lower grain": 1.99, "upper grain": 2.04}, "percent_of_channels_reflected": {"lower grain": 55.0, "upper grain": 56.2}, "percent_that_must_reflect_for_want_of_a_channel_at_the_same_wavevector_of_this_cell": {"lower grain": 2.0, "upper grain": 5.0}, "change_in_the_resistance_on_every_other_k_point_percent": -0.1}, "LAK": {"specific_resistance_fOhm_m2": 0.671, "conductance_per_fOhm_m2": 0.8495, "perfect_crystal's_ballistic_conductance_per_fOhm_m2": {"lower grain": 1.95, "upper grain": 2.01}, "percent_of_channels_reflected": {"lower grain": 56.4, "upper grain": 57.7}, "percent_that_must_reflect_for_want_of_a_channel_at_the_same_wavevector_of_this_cell": {"lower grain": 2.0, "upper grain": 5.0}, "change_in_the_resistance_on_every_other_k_point_percent": 0.3}, "PBEsol+SOC": {"specific_resistance_fOhm_m2": 0.661, "conductance_per_fOhm_m2": 0.8443, "perfect_crystal's_ballistic_conductance_per_fOhm_m2": {"lower grain": 1.89, "upper grain": 1.94}, "percent_of_channels_reflected": {"lower grain": 55.3, "upper grain": 56.4}, "percent_that_must_reflect_for_want_of_a_channel_at_the_same_wavevector_of_this_cell": {"lower grain": 2.0, "upper grain": 5.0}, "change_in_the_resistance_on_every_other_k_point_percent": 0.7}}, "its_range_across_methods_as_percent_of_their_mean": 7.6, "resistivity_that_one_such_boundary_across_a_line_every_10_nm_would_add_uOhm_cm": {"r²SCAN": 6.39, "PBEsol": 6.22, "LAK": 6.71, "PBEsol+SOC": 6.61}, "resistance_over_that_of_a_wall_that_scatters_every_electron_at_random": {"r²SCAN": 1.3, "PBEsol": 1.3, "LAK": 1.3, "PBEsol+SOC": 1.3}, "copper_by_the_same_methods": {"of": "the same boundary", "specific_resistance_fOhm_m2": {"r²SCAN": 0.178, "PBEsol": 0.177, "LAK": 0.183}, "this_one's_over_that": {"r²SCAN": 3.6, "PBEsol": 3.5, "LAK": 3.7}}, "another_form_of_this_boundary": {"about": "In r²SCAN, the highest form on which one of the searches ended, as the relaxation's mesh ranked them.", "energy_J_m2": 2.09, "specific_resistance_fOhm_m2": 0.603}, "the_boundary": {"about": "In r²SCAN, against the perfect crystal with as many atoms. An atom is disturbed if its dozen or so nearest neighbours lie, as a root mean square, over 0.27 Å from their places on either side.", "repeat's_area_A2": 75.7, "excess_volume_A3_per_A2": 0.39, "disturbed_atoms_per_nm2": 37.0, "thickness_of_their_layer_A": 5.6, "change_in_pairs_within_3.28_A_per_nm2": {"Ir–Ir": -29.0}, "shortest_distances_A": {"Ir–Ir": {"here": 2.42, "in_the_bulk": 2.72}}, "roomiest_hole's_distance_to_its_atoms_A": {"here": 2.17, "in_the_bulk": 1.92}}, "structure": {"repeat_in_the_plane_A": [[8.5976, 0.0, 0.0], [4.2988, 8.81, 0.0]], "lower_crystal": {"fills_the_heights_below_A": 0.0, "vectors_A": [[-8.5976, 0.0, 0.0], [-4.2988, -8.81, 0.0], [1.7195, 2.0976, 0.1876]], "atoms_A": [["Ir", 5.588, 3.356, -0.094]]}, "atoms_between_A": [["Ir", 7.301, 5.456, 0.088], ["Ir", 9.028, 7.556, 0.264], ["Ir", 6.454, 0.837, 0.494], ["Ir", 8.168, 2.939, 0.691], ["Ir", 9.893, 5.03, 0.858], ["Ir", 11.614, 7.126, 1.019], ["Ir", 0.426, 0.414, 1.242], ["Ir", 2.154, 2.523, 1.396], ["Ir", 3.879, 4.621, 1.579], ["Ir", 5.584, 6.709, 1.759], ["Ir", 3.006, 0.0, 1.965], ["Ir", 4.726, 2.1, 2.163], ["Ir", 6.436, 4.184, 2.343], ["Ir", 8.174, 6.298, 2.492], ["Ir", 9.888, 8.378, 2.717], ["Ir", 7.295, 1.672, 2.964], ["Ir", 9.02, 3.781, 3.108], ["Ir", 10.751, 5.861, 3.3], ["Ir", 12.444, 7.95, 3.452], ["Ir", 1.302, 1.287, 3.634], ["Ir", 3.018, 3.372, 3.823], ["Ir", 4.714, 5.454, 4.066], ["Ir", 6.459, 7.545, 4.183], ["Ir", 3.889, 0.849, 4.415], ["Ir", 5.578, 2.935, 4.645], ["Ir", 7.29, 5.08, 4.654], ["Ir", 9.03, 7.103, 4.928], ["Ir", 6.422, 0.422, 5.282], ["Ir", 8.132, 2.509, 5.399], ["Ir", 9.899, 4.6, 5.589], ["Ir", 0.476, 0.002, 5.757], ["Ir", 11.561, 6.713, 5.822], ["Ir", 2.141, 2.124, 6.076], ["Ir", 3.848, 4.205, 6.237], ["Ir", 5.57, 6.306, 6.535], ["Ir", 7.299, 8.34, 6.545], ["Ir", 4.698, 1.719, 6.843], ["Ir", 7.509, 4.503, 6.998], ["Ir", 9.548, 7.701, 7.409], ["Ir", 11.882, 8.642, 7.773], ["Ir", 1.465, 0.742, 8.087], ["Ir", 6.766, 2.352, 8.151], ["Ir", 9.441, 3.257, 8.185], ["Ir", 3.314, 4.023, 8.649], ["Ir", 5.808, 4.899, 8.778], ["Ir", 8.514, 5.766, 8.949], ["Ir", 11.028, 6.547, 9.155], ["Ir", 5.012, 7.332, 9.236], ["Ir", 7.603, 8.256, 9.413], ["Ir", 5.826, 0.308, 9.688], ["Ir", 8.384, 1.138, 9.942], ["Ir", 2.423, 1.991, 10.096], ["Ir", 5.002, 2.791, 10.224], ["Ir", 7.594, 3.635, 10.401], ["Ir", 10.158, 4.489, 10.597], ["Ir", 4.136, 5.307, 10.82], ["Ir", 6.724, 6.159, 10.963], ["Ir", 9.288, 7.004, 11.177], ["Ir", 11.881, 7.843, 11.367], ["Ir", 5.874, 8.673, 11.524], ["Ir", 4.133, 0.709, 11.726], ["Ir", 6.688, 1.55, 11.955], ["Ir", 9.285, 2.389, 12.132], ["Ir", 3.278, 3.235, 12.315], ["Ir", 5.875, 4.064, 12.48], ["Ir", 8.444, 4.895, 12.686], ["Ir", 11.009, 5.739, 12.876], ["Ir", 4.996, 6.58, 13.033], ["Ir", 7.581, 7.408, 13.219], ["Ir", 10.157, 8.26, 13.427], ["Ir", 8.442, 0.272, 13.609], ["Ir", 2.412, 1.121, 13.793], ["Ir", 4.981, 1.963, 13.997], ["Ir", 7.58, 2.796, 14.175], ["Ir", 10.157, 3.64, 14.375], ["Ir", 4.145, 4.485, 14.556], ["Ir", 6.715, 5.315, 14.735], ["Ir", 9.293, 6.16, 14.928], ["Ir", 11.875, 6.997, 15.113], ["Ir", 5.859, 7.835, 15.299], ["Ir", 8.439, 8.67, 15.491], ["Ir", 6.721, 0.705, 15.683], ["Ir", 9.295, 1.543, 15.866]], "upper_crystal": {"fills_the_heights_above_A": 15.959, "vectors_A": [[8.5976, 0.0, 0.0], [-4.2988, 8.81, 0.0], [2.5793, 0.839, 0.1876]], "atoms_A": [["Ir", 0.697, 1.543, 15.866]]}}, "notes_on_the_results": {"doubts": ["In r²SCAN another form, within 0.01 J/m² of this one, resists 6% less."]}, "run_times": ["r²SCAN relaxation of the bulk, in our DFT code (1 atoms): 6 s on 16 vCPUs (AMD EPYC).", "search for the boundary's low forms, on the learned potentials NEP89, PET-MAD-XS and PET-MAD, 3 runs: 1,862 to 1,883 s each on 32 vCPUs (Intel Xeon).", "r²SCAN relaxation of a form of the boundary, in our DFT code, 5 runs (157 to 168 atoms): 235 to 1,186 s each on 16 vCPUs (AMD EPYC 9R45, Intel Xeon, Intel Xeon Platinum 8488C).", "r²SCAN single points of the grains' perfect crystals, in our DFT code (1 atoms): 21 s on 16 vCPUs (AMD EPYC).", "r²SCAN single point of the bicrystal, in our DFT code, 2 runs (165 to 168 atoms): 103 to 119 s each on one H100.", "r²SCAN single points of the grains' perfect crystals, in our DFT code (1 atoms): 12 s on one H100.", "PBEsol relaxation of the bulk, in our DFT code (1 atoms): 6 s on 16 vCPUs (AMD EPYC).", "PBEsol single point of the bicrystal, in our DFT code (165 atoms): 55 s on one H100.", "PBEsol single points of the grains' perfect crystals, in our DFT code (1 atoms): 18 s on one H100.", "RPBE relaxation of the bulk, in our DFT code (1 atoms): 9 s on 16 vCPUs (AMD EPYC).", "RPBE single point of the bicrystal, in our DFT code (165 atoms): 30 s on one H100.", "RPBE single points of the grains' perfect crystals, in our DFT code (1 atoms): 18 s on one H100.", "r²SCAN transmission in our DFT code, 2 runs (243 to 245 atoms): 227 to 252 s each on one H100.", "PBEsol transmission in our DFT code (243 atoms): 159 s on one H100.", "LAK transmission in our DFT code (243 atoms): 234 s on one H100.", "PBEsol+SOC transmission in our DFT code (243 atoms): 955 s on one H100."]}